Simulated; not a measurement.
{"formula": "Sc2TeSe2", "space_group": "Immm", "property": "core-level binding energy in X-ray photoemission", "of": {"line": "Sc 2p3/2"}, "method": {"name": "HSE06 without the valence electrons' spin–orbit coupling, with a core electron taken out of one atom in a supercell of 40 atoms, and the valence electrons relaxed (ΔSCF)", "program": "dft", "known_error": "In our tests without moments, this calculation in HSE06 missed 25 measured lines of B to Ti by 0.45 eV on average, mostly on the low side."}, "notes": ["The hole leaves the supercell charged. The DFT code adds 0.20 eV for its periodic images, with the electrons' permittivity of 8.8 to 10.9 that it gives in r²SCAN.", "Counted from the valence band's top, an energy tells as much of that top as of the atom's charge, and a spectrum that is counted from the Fermi level would lie higher.", "If the valence band's top is mainly of the p states of Te, spin–orbit coupling would raise it, and the energy with it, by tenths of an eV.", "The energies are the calculation's own, with no measured line to set their scale. In the supercell, the DFT code's search for a lower state of the electrons was off. Satellites, vibrations and surfaces are left out.", "The remaining notes are on the crystal's structure and ground state.", "Without spin–orbit coupling, a narrow gap in r²SCAN+rVV10 of a compound of Sb, Te, Hg or Tl can be too wide as well as too narrow.", "With spin–orbit coupling a gap in r²SCAN+rVV10 is usually too narrow, so it needn't be nearer the real one than the gap without."], "values": {"binding_energy_from_the_valence_band_top_eV": 399.59, "counted_from": "the valence band's top"}, "structure": {"cell": {"a": 3.96, "b": 5.354, "c": 12.522}, "sites": [["Sc", "4i", 0, 0, 0.1687], ["Te", "2b", 0, 0.5, 0.5], ["Se", "4j", 0.5, 0, 0.3142]], "relaxed_in": "r²SCAN+rVV10", "starting_structure": "a calculated one, made by putting other elements into a structure from the Materials Project or the Crystallography Open Database and relaxing it with the learned potential PET-OMat"}, "ground_state": {"method": "r²SCAN+rVV10", "program": "dft", "energy_above_hull_meV_per_atom": 33, "magnetic_order": "none"}, "notes_on_the_results": {"notes": ["The same calculation in plain r²SCAN gives 402.00 eV. Part of that difference is the core's own, and alike in all of the element's crystals."]}, "run_times": {"this_property": ["HSE06 single point (5 atoms, 64 k-points): 13 s on 16 vCPUs (AMD EPYC).", "r²SCAN DFPT permittivity and Born charges with their ground state (5 atoms, 240 k-points, further k-points of its own for the field's response): 23 s on 16 vCPUs (AMD EPYC).", "pydefect, image-charge correction: 2 s on 4 vCPUs (AMD EPYC).", "HSE06 ΔSCF core-level binding energy from a ground state and a spin-polarised core-hole run (40 atoms, 8 k-points): 56 min on 32 vCPUs (AMD EPYC).", "r²SCAN+rVV10 single point (5 atoms, 64 k-points): 5 s on 4 vCPUs (AMD EPYC).", "r²SCAN single point (5 atoms, 64 k-points): 6 s on 4 vCPUs (AMD EPYC).", "r²SCAN ΔSCF core-level binding energy from a ground state and a spin-polarised core-hole run (40 atoms, 8 k-points): 2.0 min on 16 vCPUs (AMD EPYC).", "Together these used 31 vCPU-hours."]}}